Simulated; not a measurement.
{"formula": "Tb2Ti3Si4", "space_group": "P4_12_12", "property": "electric field gradients and quadrupole couplings", "method": {"name": "r²SCAN", "program": "our DFT code", "known_error": "In our tests on 74 crystals, none a known magnet or with a U, 83 quadrupole couplings lay typically 10% from the measured ones, but small ones can be far off, and in four salts with nearly degenerate d orbitals Fe's Mössbauer splittings were mostly 1.6 to 3 times too large."}, "notes": ["The gradients are for atoms at rest. Vzz is the tensor's principal value of largest size. A coupling is the size of eQVzz/h, for the isotope's tabulated quadrupole moment Q (Stone, IAEA, INDC(NDS)-0833, 2021). A site's number counts its element's sites in the structure's order.", "The gradients are those of the magnetic state, whose order, uneven filling of the orbitals or slight distortion can give a site a gradient or an asymmetry that the structure's symmetry forbids. Where it makes a site's atoms differ, the largest is given. An NQR line leaves out the hyperfine field of that order, which would split it.", "In our tests on five metals of lanthanides with 4f in the core, each relaxed in both codes, our DFT code's and VASP's gradients at atoms other than the lanthanide and Pt differed by up to a quarter, and small ones and their asymmetries by more.", "Any hyperfine field from the 4f moments of Tb is left out.", "The remaining notes are on the crystal's structure and ground state.", "Tb is calculated as trivalent, with its 4f electrons held in the core, so their moment and levels are left out. Its PAW file is pslibrary's, regenerated with an added f projector that was set by agreement with VASP.", "r²SCAN can give a metal moments that are too large, or that the real one lacks, and can choose the wrong order."], "caution": "Some of these results are doubtful; see the notes after them.", "structure": {"cell": {"a": 7.063, "c": 12.968}, "sites": [["Tb", "8b", 0.0009, 0.3402, 0.0338], ["Ti", "4a", 0.6717, 0.6717, 0], ["Ti", "8b", 0.0085, 0.1535, 0.6238], ["Si", "8b", 0.0476, 0.71, 0.9357], ["Si", "8b", 0.1292, 0.2038, 0.8157]], "relaxed_in": "r²SCAN", "starting_structure": "a measured one from the Crystallography Open Database"}, "values": {"sites": {"Tb": {"Vzz_1e21_V_per_m2": null}, "Ti1": {"Vzz_1e21_V_per_m2": 2.23, "asymmetry": 0.28, "Vzz_axis": "at 88° to its shortest bond (to Si)", "isotope": "49Ti", "quadrupole_coupling_size_MHz": 13.3, "highest_NQR_line_MHz": 2.83}, "Ti2": {"Vzz_1e21_V_per_m2": 1.32, "asymmetry": 0.73, "Vzz_axis": "at 36° to its shortest bond (to Si)", "isotope": "49Ti", "quadrupole_coupling_size_MHz": 7.88, "highest_NQR_line_MHz": 1.59}, "Si1": {"Vzz_1e21_V_per_m2": 2.55, "asymmetry": 0.27}, "Si2": {"Vzz_1e21_V_per_m2": 1.93, "asymmetry": 0.73}}}, "ground_state": {"method": "r²SCAN", "program": "our DFT code", "energy_above_hull_meV_per_atom": 0, "magnetic_order_without_4f_moments": "ferromagnetic"}, "notes_on_the_results": {"notes": ["In 10²¹ V/m², Vzz comes out as +8.15 (asymmetry 0.46) at Tb. That isn't given as a value, since the 4f electrons are frozen as a round shell, which leaves out their own gradient.", "At Si1 and Si2, a coarser mesh of k-points may change the gradient by up to a quarter, or by 0.04 × 10²¹ V/m² where it is small."]}, "run_times": {"this_property": ["Our DFT code, r²SCAN single point with electric field gradients, 2 runs (36 atoms, spin-polarised): 1.9 min (100 k-points) and 3.3 min (192 k-points) on 16 vCPUs (AMD EPYC)."]}}